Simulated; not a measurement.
{"formula": "YPtSi", "space_group": "Pnma", "property": "surface energy and work function", "of": {"face": "(1 0 0)", "termination": "half a plane of Y, with Si at 1.33 Å, Pt at 1.42 Å, Pt at 2.13 Å, Si at 2.22 Å and 2 Y at 3.53 Å beneath it as cut"}, "method": {"name": "r²SCAN on a slab", "program": "dft", "known_error": "In our r²SCAN tests, work functions were 0.2 eV too low on average and up to 0.7 (37 faces of 16 crystals), and five elements' mean surface energies within 21% of measurement; compounds' are untested."}, "notes": ["The surface stress is rough: in our test on one face of a metal, it went from 0.8 to 1.9 N/m with the mesh and the thickness.", "The cut leaves half of one plane on each side, and a face that ends in a whole plane can have very different values.", "The cut breaks 18.9 Y–Pt (2.98 to 3.00 Å), 18.9 Y–Si (3.15 to 3.17 Å), 12.6 Y–Y (3.58 to 3.68 Å) and 6.3 Pt–Si (2.71 Å) bonds per nm², for the two new faces together.", "The slab is bare and stoichiometric. A learned potential (PET-OMat) chose its cut and starting positions, from which r²SCAN relaxed it. A reconstruction may have been missed, and no other thickness was tried.", "The values leave out spin–orbit coupling.", "The remaining notes are on the crystal's structure and ground state.", "A real form can lie above another if it is made at high pressure or temperature. DFT can also misrank two forms, as r²SCAN puts rutile above anatase, and hcp Co above bcc."], "caution": "The crystal's structure or ground state is in some doubt; see the notes after the results.", "values": {"surface_energy_J_per_m2": 1.67, "work_function_eV": 2.4, "tensile_surface_stress_averaged_over_directions_N_per_m": 1.4, "outer_atoms_move_out_from_slab_middle_A": {"Y": -0.27}}, "structure": {"cell": {"a": 7.02, "b": 4.275, "c": 7.445}, "sites": [["Y", "4c", 0.0032, 0.25, 0.2014], ["Pt", "4c", 0.3008, 0.25, 0.9154], ["Si", "4c", 0.1867, 0.25, 0.588]], "relaxed_in": "r²SCAN", "starting_structure": "a calculated one from the Materials Project", "slab": {"atoms": 24, "thickness_A": 14.0, "surface_cell": {"a": 4.27, "b": 7.45, "gamma": 90.0}}}, "ground_state": {"method": "r²SCAN", "program": "dft", "energy_above_hull_meV_per_atom": 8, "magnetic_order": "none"}, "notes_on_the_results": {"notes": ["Another cut of this face gives 1.73 J/m², as the mean of its two sides.", "The remaining notes are on the crystal's structure and ground state.", "The crystal lies 8 meV per atom above another structure of this formula, one built by analogy with a form of YPdSi, in space group Pmmn."]}, "run_times": {"this_property": ["The learned potential PET-OMat, first guess at the structure, which DFT may not use (12 atoms): 14 s on 4 vCPUs (Intel Xeon).", "The learned potential PET-OMat, screening and relaxations of candidate slabs, 3 runs (at most 112 atoms): from 36 s (1 face) to 4.5 min (14 faces) on 16 vCPUs (Intel Xeon), summing to 6.0 min.", "r²SCAN relaxation in a fixed cell, 4 runs (cell with vacuum): from 26 s to 46 s (both of those: 24 atoms, 45 k-points, 5 steps) on 16 vCPUs (AMD EPYC), summing to 2.4 min.", "r²SCAN single point, 7 runs: from 17 s (12 atoms, 936 k-points) to 67 s (24 atoms, 104 k-points, cell with vacuum) on 16 vCPUs (AMD EPYC), summing to 3.9 min.", "Together these used 3.3 vCPU-hours.", "These runs were for 4 cuts of its faces together."]}}